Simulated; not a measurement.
{"formula": "Fe2Rh6B", "space_group": "Fm-3m", "property": "Bader charges", "method": {"name": "r²SCAN, with Bader's analysis of the density", "program": "our DFT code", "known_error": "In our tests on over 100 crystals, our DFT code's and VASP's mean charges of an element differed by 0.01 e in the median, and by about 0.3 e at most, in perchlorates, where our DFT code's match a calculation with all the electrons."}, "notes": ["A Bader charge is not an oxidation state: in a salt it's usually smaller, and in an alloy it also counts how the atoms share the space.", "Our own script averages the atoms' charges, and gives any maximum of the density on a bond between two like atoms of a non-metal or metalloid to those atoms.", "Electrons between the atoms, as in an electride, count as an atom's unless the density has a maximum there.", "The remaining notes are on the crystal's structure and ground state.", "r²SCAN puts the magnetic metals Cr, Fe and Co too low in energy beside many of their compounds, so one that has been made can seem unstable, most of all where that element is among its competing phases.", "r²SCAN can give a metal moments that are too large, or that the real one lacks, and can choose the wrong order."], "structure": {"cell": {"a": 7.784}, "sites": [["Fe", "8c", 0.25, 0.25, 0.25], ["Rh", "24e", 0.2586, 0, 0], ["B", "4a", 0, 0, 0]], "relaxed_in": "r²SCAN", "starting_structure": "a calculated one from the Alexandria database"}, "values": {"mean_charges_e": {"Fe": 0.83, "Rh": -0.33, "B": 0.3}, "mean_basin_volumes_Å3": {"Fe": 10.7, "Rh": 15.2, "B": 5.1}}, "ground_state": {"method": "r²SCAN", "program": "our DFT code", "energy_above_hull_meV_per_atom": 30, "magnetic_order": "ferromagnetic"}, "run_times": {"this_property": ["Our DFT code, r²SCAN single point with Bader charges (9 atoms, 9×9×9 k-mesh, spin-polarised): 51 s on 4 vCPUs (AMD EPYC)."]}}